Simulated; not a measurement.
{"material": "amorphous Tb₀.₉Ta₀.₁O₁.₃₇N₀.₁₅ on GaN", "family": "amorphous insulators on GaN and silicon carbide", "design": {"channel": "GaN", "host": "Tb", "guest": "Ta", "share": 0.1, "nitrogen": 0.1}, "what": "one periodic stack of amorphous Tb₀.₉Ta₀.₁O₁.₃₇N₀.₁₅ and GaN(0001), with two interfaces", "formula": "Ga120Ta4Tb37H18N127O64", "method": "Quenched from the melt with the learned potential PET-MAD, and partly relaxed in r²SCAN (our DFT code) with the channel's inner planes held. The barriers use this stack's line-up, HSE06 edges for the channel, and dielectric-dependent PBE0 edges for the vibrating glass. The channel is two mirrored halves, whose backs are capped with hydrogen and face each other across a gap.", "check_against_measurements": {"summary": "Barriers for holes were compared with 18 photoemission values from three groups, mostly of simple oxides on GaN. A change of insulator within one group's values was 0.63 eV off, against 1.03 eV for predicting no change, but among the metal oxides alone it was hardly better than predicting no change. Barriers for electrons failed the same check (1.6 eV off, no better than no change), and oxynitrides, the interface's own dipole and the other properties are unchecked.", "properties": {"barrier for holes": {"bar": "missed, with an error in a change of 0.63 eV, where 0.5 was allowed and predicting no change gives 1.03", "least_change_taken_as_resolved": "0.65 eV"}}, "failed": {"barrier for electrons": "an error in a change of 1.63 eV, against a bar of 0.50 and 1.60 for predicting no change"}}, "known_limit": "Against 12 measured cases on GaN and SiC, ten of this method's conduction edges were within about 0.8 eV, as often high as low. MgO's was about 3 eV too low, and that of an oxide of Al and Ti 1.5 eV too high. So a change in the barrier for electrons between insulators was no better than predicting none. Where our DFT code holds a lanthanide's 4f shell in the core, it uses pslibrary's PAW files with an added f projector. That projector was set by agreement with VASP, so a repeat in VASP isn't wholly independent.", "caveats": ["The learned potential treated Tb as Y. DFT has Tb with its 4f shell in the core, so the edges leave out any 4f levels.", "By our own rule, a cell is partly crystallised if its cations' strongest Bragg peak is over half a perfect crystal's. Glassy ones have 0.15 to 0.4 of it, and some lie between.", "The hybrid's gaps of these glasses can miss those of real films by about 2 eV either way. Silica's is 9.9 eV against a measured 8.9 (Afanas'ev and Stesmans, 2000), and MgO's barriers on GaN are 2.3 eV for holes and 0.1 for electrons, against a measured 1.2 and 2.8 (Supardan and colleagues, 2019)."], "quench_ps": 13.8, "partly_crystallised": false, "strongest_bragg_peak_of_the_cations": 0.318, "barriers_ev": {"electrons": 0.508, "holes": 1.016}, "r2scan_gap_at_one_k_point_ev": 0.848, "largest_force_left_ev_angstrom": 0.353, "structure_from_learned_potential": {"lattice_angstrom": [[9.567, 5.524, 0.0], [-9.567, 5.524, 0.0], [0.0, 0.0, 47.192]], "sites_fractional": [["Ga", 0.0187, 0.5123, 0.5989], ["Ga", 0.1686, 0.8428, 0.5966], ["Ga", 0.9931, 0.9992, 0.5966], ["Ga", 0.1669, 0.3335, 0.5944], ["Ga", 0.3246, 0.6742, 0.5943], ["Ga", 0.3347, 0.1701, 0.5876], ["Ga", 0.4963, 0.5125, 0.5951], ["Ga", 0.6693, 0.8354, 0.585], ["Ga", 0.5069, 0.0007, 0.5973], ["Ga", 0.6625, 0.3338, 0.5949], ["Ga", 0.8406, 0.6647, 0.5946], ["Ga", 0.8352, 0.1808, 0.5962], ["N", 0.1638, 0.6792, 0.5795], ["N", 0.3416, 0.0046, 0.5824], ["N", 0.1624, 0.1625, 0.5814], ["N", 0.3293, 0.5058, 0.5812], ["N", 0.4995, 0.8339, 0.5811], ["N", 0.4985, 0.3436, 0.5813], ["N", 0.6723, 0.6678, 0.5809], ["N", 0.8335, 0.0094, 0.5815], ["N", 0.6646, 0.1679, 0.5818], ["N", 0.838, 0.4962, 0.583], ["N", 0.9992, 0.8381, 0.582], ["N", 0.0036, 0.339, 0.5818], ["Ga", 0.1647, 0.6671, 0.5392], ["Ga", 0.3339, 0.9979, 0.5393], ["Ga", 0.1645, 0.1662, 0.5388], ["Ga", 0.3324, 0.5007, 0.5395], ["Ga", 0.497, 0.8331, 0.5384], ["Ga", 0.5018, 0.3361, 0.5388], ["Ga", 0.6677, 0.6642, 0.5383], ["Ga", 0.8364, 0.0043, 0.5387], ["Ga", 0.6665, 0.1665, 0.5399], ["Ga", 0.8356, 0.4991, 0.5405], ["Ga", 0.0005, 0.8339, 0.54], ["Ga", 0.0004, 0.3354, 0.5401], ["N", 0.0, 0.5, 0.5259], ["N", 0.1667, 0.8333, 0.5259], ["N", 0.0, 0.0, 0.5259], ["N", 0.1667, 0.3333, 0.5259], ["N", 0.3333, 0.6667, 0.5259], ["N", 0.3333, 0.1667, 0.5259], ["N", 0.5, 0.5, 0.5259], ["N", 0.6667, 0.8333, 0.5259], ["N", 0.5, 0.0, 0.5259], ["N", 0.6667, 0.3333, 0.5259], ["N", 0.8333, 0.6667, 0.5259], ["N", 0.8333, 0.1667, 0.5259], ["Ga", 0.0, 0.5, 0.4845], ["Ga", 0.1667, 0.8333, 0.4845], ["Ga", 0.0, 0.0, 0.4845], ["Ga", 0.1667, 0.3333, 0.4845], ["Ga", 0.3333, 0.6667, 0.4845], ["Ga", 0.3333, 0.1667, 0.4845], ["Ga", 0.5, 0.5, 0.4845], ["Ga", 0.6667, 0.8333, 0.4845], ["Ga", 0.5, 0.0, 0.4845], ["Ga", 0.6667, 0.3333, 0.4845], ["Ga", 0.8333, 0.6667, 0.4845], ["Ga", 0.8333, 0.1667, 0.4845], ["N", 0.1667, 0.6667, 0.4709], ["N", 0.3333, 1.0, 0.4709], ["N", 0.1667, 0.1667, 0.4709], ["N", 0.3333, 0.5, 0.4709], ["N", 0.5, 0.8333, 0.4709], ["N", 0.5, 0.3333, 0.4709], ["N", 0.6667, 0.6667, 0.4709], ["N", 0.8333, 1.0, 0.4709], ["N", 0.6667, 0.1667, 0.4709], ["N", 0.8333, 0.5, 0.4709], ["N", 0.0, 0.8333, 0.4709], ["N", 1.0, 0.3333, 0.4709], ["Ga", 0.1667, 0.6667, 0.4294], ["Ga", 0.3333, 1.0, 0.4294], ["Ga", 0.1667, 0.1667, 0.4294], ["Ga", 0.3333, 0.5, 0.4294], ["Ga", 0.5, 0.8333, 0.4294], ["Ga", 0.5, 0.3333, 0.4294], ["Ga", 0.6667, 0.6667, 0.4294], ["Ga", 0.8333, 1.0, 0.4294], ["Ga", 0.6667, 0.1667, 0.4294], ["Ga", 0.8333, 0.5, 0.4294], ["Ga", 0.0, 0.8333, 0.4294], ["Ga", 1.0, 0.3333, 0.4294], ["N", 0.0, 0.5, 0.4159], ["N", 0.1667, 0.8333, 0.4159], ["N", 0.0, 0.0, 0.4159], ["N", 0.1667, 0.3333, 0.4159], ["N", 0.3333, 0.6667, 0.4159], ["N", 0.3333, 0.1667, 0.4159], ["N", 0.5, 0.5, 0.4159], ["N", 0.6667, 0.8333, 0.4159], ["N", 0.5, 0.0, 0.4159], ["N", 0.6667, 0.3333, 0.4159], ["N", 0.8333, 0.6667, 0.4159], ["N", 0.8333, 0.1667, 0.4159], ["Ga", 0.0, 0.5, 0.3744], ["Ga", 0.1667, 0.8333, 0.3744], ["Ga", 0.0, 0.0, 0.3744], ["Ga", 0.1667, 0.3333, 0.3744], ["Ga", 0.3333, 0.6667, 0.3744], ["Ga", 0.3333, 0.1667, 0.3744], ["Ga", 0.5, 0.5, 0.3744], ["Ga", 0.6667, 0.8333, 0.3744], ["Ga", 0.5, 0.0, 0.3744], ["Ga", 0.6667, 0.3333, 0.3744], ["Ga", 0.8333, 0.6667, 0.3744], ["Ga", 0.8333, 0.1667, 0.3744], ["N", 0.1667, 0.6667, 0.3608], ["N", 0.3333, 1.0, 0.3608], ["N", 0.1667, 0.1667, 0.3608], ["N", 0.3333, 0.5, 0.3608], ["N", 0.5, 0.8333, 0.3608], ["N", 0.5, 0.3333, 0.3608], ["N", 0.6667, 0.6667, 0.3608], ["N", 0.8333, 1.0, 0.3608], ["N", 0.6667, 0.1667, 0.3608], ["N", 0.8333, 0.5, 0.3608], ["N", 0.0, 0.8333, 0.3608], ["N", 1.0, 0.3333, 0.3608], ["H", 0.3333, 1.0, 0.3392], ["H", 0.1667, 0.1667, 0.3392], ["H", 0.3333, 0.5, 0.3392], ["H", 0.5, 0.8333, 0.3392], ["H", 0.6667, 0.6667, 0.3392], ["H", 0.6667, 0.1667, 0.3392], ["H", 0.8333, 0.5, 0.3392], ["H", 0.0, 0.8333, 0.3392], ["H", 1.0, 0.3333, 0.3392], ["Ga", 0.9987, 0.5026, 0.9987], ["Ga", 0.1622, 0.831, 0.9994], ["Ga", 0.0021, 0.0021, 0.003], ["Ga", 0.1653, 0.3313, 0.0009], ["Ga", 0.3339, 0.6636, 0.9992], ["Ga", 0.3325, 0.1645, 0.0004], ["Ga", 0.5019, 0.5, 0.0005], ["Ga", 0.6675, 0.8311, 0.0001], ["Ga", 0.5012, 0.9984, 0.0013], ["Ga", 0.665, 0.3311, 0.0011], ["Ga", 0.8325, 0.6642, 0.9979], ["Ga", 0.8371, 0.164, 0.0011], ["N", 0.168, 0.6673, 0.0128], ["N", 0.3316, 0.9968, 0.0132], ["N", 0.1687, 0.168, 0.0149], ["N", 0.3342, 0.4988, 0.0134], ["N", 0.5003, 0.8304, 0.0135], ["N", 0.4986, 0.3319, 0.0138], ["N", 0.6682, 0.665, 0.0133], ["N", 0.8323, 0.9975, 0.0148], ["N", 0.6693, 0.1656, 0.0136], ["N", 0.832, 0.4991, 0.0133], ["N", 0.9971, 0.8303, 0.0132], ["N", 0.9995, 0.3352, 0.0131], ["Ga", 0.1671, 0.6668, 0.0544], ["Ga", 0.3327, 0.9993, 0.0549], ["Ga", 0.1675, 0.1674, 0.0557], ["Ga", 0.3338, 0.5002, 0.0549], ["Ga", 0.5, 0.8325, 0.0549], ["Ga", 0.4997, 0.3333, 0.0551], ["Ga", 0.6675, 0.6666, 0.0548], ["Ga", 0.8327, 0.9995, 0.0557], ["Ga", 0.6673, 0.1667, 0.0552], ["Ga", 0.8337, 0.5004, 0.0546], ["Ga", 0.9994, 0.832, 0.0549], ["Ga", 1.0, 0.3341, 0.0548], ["N", 0.0, 0.5, 0.0686], ["N", 0.1667, 0.8333, 0.0686], ["N", 0.0, 0.0, 0.0686], ["N", 0.1667, 0.3333, 0.0686], ["N", 0.3333, 0.6667, 0.0686], ["N", 0.3333, 0.1667, 0.0686], ["N", 0.5, 0.5, 0.0686], ["N", 0.6667, 0.8333, 0.0686], ["N", 0.5, 0.0, 0.0686], ["N", 0.6667, 0.3333, 0.0686], ["N", 0.8333, 0.6667, 0.0686], ["N", 0.8333, 0.1667, 0.0686], ["Ga", 0.0, 0.5, 0.1101], ["Ga", 0.1667, 0.8333, 0.1101], ["Ga", 0.0, 0.0, 0.1101], ["Ga", 0.1667, 0.3333, 0.1101], ["Ga", 0.3333, 0.6667, 0.1101], ["Ga", 0.3333, 0.1667, 0.1101], ["Ga", 0.5, 0.5, 0.1101], ["Ga", 0.6667, 0.8333, 0.1101], ["Ga", 0.5, 0.0, 0.1101], ["Ga", 0.6667, 0.3333, 0.1101], ["Ga", 0.8333, 0.6667, 0.1101], ["Ga", 0.8333, 0.1667, 0.1101], ["N", 0.1667, 0.6667, 0.1236], ["N", 0.3333, 1.0, 0.1236], ["N", 0.1667, 0.1667, 0.1236], ["N", 0.3333, 0.5, 0.1236], ["N", 0.5, 0.8333, 0.1236], ["N", 0.5, 0.3333, 0.1236], ["N", 0.6667, 0.6667, 0.1236], ["N", 0.8333, 1.0, 0.1236], ["N", 0.6667, 0.1667, 0.1236], ["N", 0.8333, 0.5, 0.1236], ["N", 0.0, 0.8333, 0.1236], ["N", 1.0, 0.3333, 0.1236], ["Ga", 0.1667, 0.6667, 0.1651], ["Ga", 0.3333, 1.0, 0.1651], ["Ga", 0.1667, 0.1667, 0.1651], ["Ga", 0.3333, 0.5, 0.1651], ["Ga", 0.5, 0.8333, 0.1651], ["Ga", 0.5, 0.3333, 0.1651], ["Ga", 0.6667, 0.6667, 0.1651], ["Ga", 0.8333, 1.0, 0.1651], ["Ga", 0.6667, 0.1667, 0.1651], ["Ga", 0.8333, 0.5, 0.1651], ["Ga", 0.0, 0.8333, 0.1651], ["Ga", 1.0, 0.3333, 0.1651], ["N", 0.0, 0.5, 0.1787], ["N", 0.1667, 0.8333, 0.1787], ["N", 0.0, 0.0, 0.1787], ["N", 0.1667, 0.3333, 0.1787], ["N", 0.3333, 0.6667, 0.1787], ["N", 0.3333, 0.1667, 0.1787], ["N", 0.5, 0.5, 0.1787], ["N", 0.6667, 0.8333, 0.1787], ["N", 0.5, 0.0, 0.1787], ["N", 0.6667, 0.3333, 0.1787], ["N", 0.8333, 0.6667, 0.1787], ["N", 0.8333, 0.1667, 0.1787], ["Ga", 0.0, 0.5, 0.2201], ["Ga", 0.1667, 0.8333, 0.2201], ["Ga", 0.0, 0.0, 0.2201], ["Ga", 0.1667, 0.3333, 0.2201], ["Ga", 0.3333, 0.6667, 0.2201], ["Ga", 0.3333, 0.1667, 0.2201], ["Ga", 0.5, 0.5, 0.2201], ["Ga", 0.6667, 0.8333, 0.2201], ["Ga", 0.5, 0.0, 0.2201], ["Ga", 0.6667, 0.3333, 0.2201], ["Ga", 0.8333, 0.6667, 0.2201], ["Ga", 0.8333, 0.1667, 0.2201], ["N", 0.1667, 0.6667, 0.2337], ["N", 0.3333, 1.0, 0.2337], ["N", 0.1667, 0.1667, 0.2337], ["N", 0.3333, 0.5, 0.2337], ["N", 0.5, 0.8333, 0.2337], ["N", 0.5, 0.3333, 0.2337], ["N", 0.6667, 0.6667, 0.2337], ["N", 0.8333, 1.0, 0.2337], ["N", 0.6667, 0.1667, 0.2337], ["N", 0.8333, 0.5, 0.2337], ["N", 0.0, 0.8333, 0.2337], ["N", 1.0, 0.3333, 0.2337], ["H", 0.3333, 1.0, 0.2553], ["H", 0.1667, 0.1667, 0.2553], ["H", 0.3333, 0.5, 0.2553], ["H", 0.5, 0.8333, 0.2553], ["H", 0.6667, 0.6667, 0.2553], ["H", 0.6667, 0.1667, 0.2553], ["H", 0.8333, 0.5, 0.2553], ["H", 0.0, 0.8333, 0.2553], ["H", 1.0, 0.3333, 0.2553], ["O", 0.9815, 0.7415, 0.8751], ["O", 0.4883, 0.4252, 0.6902], ["O", 0.8392, 0.2073, 0.6354], ["Tb", 0.3295, 0.3378, 0.9386], ["O", 0.7251, 0.2043, 0.7391], ["O", 0.6245, 0.808, 0.8601], ["O", 0.1494, 0.8338, 0.959], ["Tb", 0.6421, 0.8517, 0.6579], ["N", 0.9721, 0.1677, 0.7526], ["O", 0.9685, 0.7071, 0.8021], ["N", 0.6874, 0.8331, 0.9598], ["O", 0.8506, 0.6507, 0.6342], ["Tb", 0.3509, 0.7069, 0.7566], ["O", 0.7519, 0.9051, 0.8006], ["O", 0.0048, 0.5229, 0.96], ["O", 0.0963, 0.0973, 0.8012], ["O", 0.5048, 0.561, 0.6336], ["N", 0.1172, 0.5614, 0.6366], ["O", 0.9705, 0.8745, 0.7565], ["Tb", 0.4522, 0.4155, 0.7652], ["O", 0.8388, 0.141, 0.9609], ["Tb", 0.8547, 0.8565, 0.8744], ["Tb", 0.4052, 0.0965, 0.875], ["O", 0.7337, 0.7351, 0.6788], ["O", 0.2591, 0.1943, 0.9013], ["Tb", 0.6281, 0.3215, 0.8138], ["Tb", 0.6574, 0.181, 0.6622], ["O", 0.9917, 0.3236, 0.8105], ["O", 0.4699, 0.8179, 0.9053], ["Ta", 0.9419, 0.6417, 0.8402], ["Tb", 0.0568, 0.7205, 0.7549], ["O", 0.9953, 0.0714, 0.859], ["Tb", 0.1865, 0.5256, 0.8144], ["O", 0.3409, 0.6613, 0.9597], ["Tb", 0.1152, 0.4581, 0.9326], ["O", 0.6146, 0.3109, 0.6331], ["Tb", 0.978, 0.8289, 0.6597], ["O", 0.9526, 0.5209, 0.7301], ["Tb", 0.2925, 0.5181, 0.6543], ["O", 0.277, 0.8632, 0.7505], ["O", 0.1701, 0.6572, 0.9104], ["Tb", 0.6768, 0.1633, 0.9395], ["Tb", 0.7636, 0.7103, 0.789], ["O", 0.7699, 0.4134, 0.7791], ["Tb", 0.1592, 0.3308, 0.7228], ["O", 0.6131, 0.5847, 0.9003], ["Tb", 0.1671, 0.2855, 0.8741], ["O", 0.509, 0.0016, 0.962], ["O", 0.511, 0.5029, 0.96], ["Tb", 0.9933, 0.5265, 0.6807], ["O", 0.6472, 0.3131, 0.9619], ["O", 0.2845, 0.9551, 0.9074], ["O", 0.2435, 0.197, 0.7468], ["Ta", 0.0695, 0.0708, 0.7631], ["O", 0.9466, 0.9857, 0.6361], ["O", 0.4595, 0.7325, 0.6829], ["O", 0.8174, 0.4454, 0.8433], ["Tb", 0.3344, 0.8396, 0.9386], ["Tb", 0.8273, 0.3092, 0.8763], ["Tb", 0.3592, 0.2055, 0.7013], ["O", 0.0959, 0.3995, 0.6861], ["O", 0.1739, 0.8964, 0.6347], ["Tb", 0.5154, 0.6725, 0.9304], ["O", 0.778, 0.6788, 0.84], ["O", 0.7558, 0.0401, 0.6847], ["O", 0.4374, 0.9163, 0.856], ["O", 0.5339, 0.1015, 0.7977], ["Tb", 0.5416, 0.5281, 0.8537], ["O", 0.0188, 0.3325, 0.8925], ["Tb", 0.9902, 0.6711, 0.9257], ["O", 0.5271, 0.9762, 0.637], ["Tb", 0.7182, 0.4239, 0.7309], ["O", 0.8271, 0.4425, 0.9105], ["O", 0.9302, 0.8831, 0.9183], ["O", 0.7595, 0.4067, 0.6836], ["Tb", 0.9135, 0.1031, 0.8199], ["Ta", 0.8408, 0.9743, 0.9417], ["Tb", 0.3107, 0.8614, 0.6632], ["O", 0.31, 0.4896, 0.9096], ["O", 0.6064, 0.1401, 0.894], ["Tb", 0.4868, 0.0652, 0.7524], ["O", 0.4426, 0.0737, 0.6878], ["Tb", 0.6765, 0.4819, 0.9342], ["O", 0.7278, 0.094, 0.8471], ["Tb", 0.2984, 0.6819, 0.8744], ["O", 0.3165, 0.1623, 0.9616], ["N", 0.6612, 0.5874, 0.7484], ["Tb", 0.651, 0.5029, 0.6554], ["Tb", 0.1578, 0.0121, 0.9329], ["O", 0.1484, 0.1711, 0.6921], ["O", 0.0086, 0.0269, 0.9641], ["O", 0.8304, 0.6448, 0.9586], ["Tb", 0.7582, 0.0366, 0.7311], ["O", 0.0967, 0.7548, 0.6869], ["N", 0.2707, 0.6823, 0.6327], ["Tb", 0.5594, 0.9178, 0.811], ["O", 0.3089, 0.4917, 0.8502], ["O", 0.167, 0.3368, 0.9618], ["Ta", 0.6202, 0.9593, 0.8783], ["O", 0.1816, 0.3137, 0.633], ["Tb", 0.9234, 0.3619, 0.7672], ["Tb", 0.553, 0.6247, 0.7114], ["O", 0.498, 0.2651, 0.741], ["O", 0.1142, 0.627, 0.8443], ["O", 0.5607, 0.9074, 0.7542], ["N", 0.7647, 0.0103, 0.9062], ["O", 0.5012, 0.3064, 0.8545], ["N", 0.3521, 0.5146, 0.7402], ["Tb", 0.0029, 0.1841, 0.6591], ["O", 0.1264, 0.5722, 0.7735], ["O", 0.3929, 0.7098, 0.8018], ["O", 0.5591, 0.4833, 0.8067]]}, "structure_after_r2scan": {"lattice_angstrom": [[9.567, 5.524, 0.0], [-9.567, 5.524, 0.0], [0.0, 0.0, 47.192]], "sites_fractional": [["Ga", 0.0161, 0.5102, 0.5986], ["Ga", 0.1655, 0.8378, 0.5964], ["Ga", 0.9909, 0.9963, 0.5956], ["Ga", 0.1653, 0.3311, 0.5932], ["Ga", 0.328, 0.6726, 0.5929], ["Ga", 0.3341, 0.1675, 0.5883], ["Ga", 0.4956, 0.508, 0.5947], ["Ga", 0.6676, 0.8327, 0.5988], ["Ga", 0.5031, 0.9924, 0.5968], ["Ga", 0.6605, 0.3269, 0.594], ["Ga", 0.8345, 0.6608, 0.5941], ["Ga", 0.8335, 0.1731, 0.5952], ["N", 0.1622, 0.6747, 0.5796], ["N", 0.3376, 0.0007, 0.5824], ["N", 0.1631, 0.1607, 0.581], ["N", 0.3289, 0.5018, 0.5805], ["N", 0.4986, 0.8312, 0.5803], ["N", 0.4976, 0.3387, 0.5806], ["N", 0.6694, 0.6639, 0.5811], ["N", 0.8338, 0.0065, 0.5811], ["N", 0.6622, 0.1622, 0.5813], ["N", 0.836, 0.4928, 0.5827], ["N", 0.9977, 0.8336, 0.5818], ["N", 0.0018, 0.3387, 0.5815], ["Ga", 0.1652, 0.667, 0.5394], ["Ga", 0.3343, 0.9975, 0.5397], ["Ga", 0.1641, 0.1654, 0.539], ["Ga", 0.3332, 0.5008, 0.5394], ["Ga", 0.5006, 0.8332, 0.5398], ["Ga", 0.5014, 0.3362, 0.539], ["Ga", 0.6674, 0.6674, 0.5401], ["Ga", 0.8325, 0.0005, 0.5403], ["Ga", 0.666, 0.165, 0.54], ["Ga", 0.8351, 0.4992, 0.5406], ["Ga", 0.9998, 0.8335, 0.5401], ["Ga", 0.9994, 0.3346, 0.5402], ["N", 0.0, 0.5, 0.5259], ["N", 0.1667, 0.8333, 0.5259], ["N", 0.0, 0.0, 0.5259], ["N", 0.1667, 0.3333, 0.5259], ["N", 0.3333, 0.6667, 0.5259], ["N", 0.3333, 0.1667, 0.5259], ["N", 0.5, 0.5, 0.5259], ["N", 0.6667, 0.8333, 0.5259], ["N", 0.5, 0.0, 0.5259], ["N", 0.6667, 0.3333, 0.5259], ["N", 0.8333, 0.6667, 0.5259], ["N", 0.8333, 0.1667, 0.5259], ["Ga", 0.0, 0.5, 0.4845], ["Ga", 0.1667, 0.8333, 0.4845], ["Ga", 0.0, 0.0, 0.4845], ["Ga", 0.1667, 0.3333, 0.4845], ["Ga", 0.3333, 0.6667, 0.4845], ["Ga", 0.3333, 0.1667, 0.4845], ["Ga", 0.5, 0.5, 0.4845], ["Ga", 0.6667, 0.8333, 0.4845], ["Ga", 0.5, 0.0, 0.4845], ["Ga", 0.6667, 0.3333, 0.4845], ["Ga", 0.8333, 0.6667, 0.4845], ["Ga", 0.8333, 0.1667, 0.4845], ["N", 0.1667, 0.6667, 0.4709], ["N", 0.3333, 1.0, 0.4709], ["N", 0.1667, 0.1667, 0.4709], ["N", 0.3333, 0.5, 0.4709], ["N", 0.5, 0.8333, 0.4709], ["N", 0.5, 0.3333, 0.4709], ["N", 0.6667, 0.6667, 0.4709], ["N", 0.8333, 1.0, 0.4709], ["N", 0.6667, 0.1667, 0.4709], ["N", 0.8333, 0.5, 0.4709], ["N", 0.0, 0.8333, 0.4709], ["N", 1.0, 0.3333, 0.4709], ["Ga", 0.1667, 0.6667, 0.4294], ["Ga", 0.3333, 1.0, 0.4294], ["Ga", 0.1667, 0.1667, 0.4294], ["Ga", 0.3333, 0.5, 0.4294], ["Ga", 0.5, 0.8333, 0.4294], ["Ga", 0.5, 0.3333, 0.4294], ["Ga", 0.6667, 0.6667, 0.4294], ["Ga", 0.8333, 1.0, 0.4294], ["Ga", 0.6667, 0.1667, 0.4294], ["Ga", 0.8333, 0.5, 0.4294], ["Ga", 0.0, 0.8333, 0.4294], ["Ga", 1.0, 0.3333, 0.4294], ["N", 0.0, 0.5, 0.4159], ["N", 0.1667, 0.8333, 0.4159], ["N", 0.0, 0.0, 0.4159], ["N", 0.1667, 0.3333, 0.4159], ["N", 0.3333, 0.6667, 0.4159], ["N", 0.3333, 0.1667, 0.4159], ["N", 0.5, 0.5, 0.4159], ["N", 0.6667, 0.8333, 0.4159], ["N", 0.5, 0.0, 0.4159], ["N", 0.6667, 0.3333, 0.4159], ["N", 0.8333, 0.6667, 0.4159], ["N", 0.8333, 0.1667, 0.4159], ["Ga", 0.0, 0.5, 0.3744], ["Ga", 0.1667, 0.8333, 0.3744], ["Ga", 0.0, 0.0, 0.3744], ["Ga", 0.1667, 0.3333, 0.3744], ["Ga", 0.3333, 0.6667, 0.3744], ["Ga", 0.3333, 0.1667, 0.3744], ["Ga", 0.5, 0.5, 0.3744], ["Ga", 0.6667, 0.8333, 0.3744], ["Ga", 0.5, 0.0, 0.3744], ["Ga", 0.6667, 0.3333, 0.3744], ["Ga", 0.8333, 0.6667, 0.3744], ["Ga", 0.8333, 0.1667, 0.3744], ["N", 0.1667, 0.6667, 0.3608], ["N", 0.3333, 1.0, 0.3608], ["N", 0.1667, 0.1667, 0.3608], ["N", 0.3333, 0.5, 0.3608], ["N", 0.5, 0.8333, 0.3608], ["N", 0.5, 0.3333, 0.3608], ["N", 0.6667, 0.6667, 0.3608], ["N", 0.8333, 1.0, 0.3608], ["N", 0.6667, 0.1667, 0.3608], ["N", 0.8333, 0.5, 0.3608], ["N", 0.0, 0.8333, 0.3608], ["N", 1.0, 0.3333, 0.3608], ["H", 0.3333, 1.0, 0.3392], ["H", 0.1667, 0.1667, 0.3392], ["H", 0.3333, 0.5, 0.3392], ["H", 0.5, 0.8333, 0.3392], ["H", 0.6667, 0.6667, 0.3392], ["H", 0.6667, 0.1667, 0.3392], ["H", 0.8333, 0.5, 0.3392], ["H", 0.0, 0.8333, 0.3392], ["H", 1.0, 0.3333, 0.3392], ["Ga", 0.9991, 0.5036, 0.9984], ["Ga", 0.1639, 0.8327, 0.9997], ["Ga", 0.0042, 0.0037, 0.0023], ["Ga", 0.1662, 0.3329, 0.9992], ["Ga", 0.3391, 0.6637, 0.9993], ["Ga", 0.3353, 0.1704, 0.9991], ["Ga", 0.5023, 0.4993, 0.0005], ["Ga", 0.671, 0.8328, 0.0015], ["Ga", 0.4991, 0.9966, 0.0004], ["Ga", 0.6646, 0.3292, 0.0016], ["Ga", 0.8304, 0.6627, 0.9978], ["Ga", 0.838, 0.1653, 0.9998], ["N", 0.1711, 0.6682, 0.0123], ["N", 0.3326, 0.0005, 0.0127], ["N", 0.1702, 0.1703, 0.0143], ["N", 0.3343, 0.4974, 0.0135], ["N", 0.5026, 0.8322, 0.0139], ["N", 0.5001, 0.3326, 0.0142], ["N", 0.6685, 0.6648, 0.014], ["N", 0.8364, 0.0022, 0.0147], ["N", 0.6694, 0.1628, 0.0132], ["N", 0.8319, 0.4989, 0.0134], ["N", 0.9968, 0.8304, 0.0128], ["N", 0.9997, 0.3353, 0.0125], ["Ga", 0.1675, 0.6668, 0.0543], ["Ga", 0.333, 0.0004, 0.0545], ["Ga", 0.168, 0.1681, 0.0552], ["Ga", 0.3334, 0.4996, 0.0548], ["Ga", 0.5, 0.8329, 0.055], ["Ga", 0.4995, 0.3332, 0.0552], ["Ga", 0.6674, 0.666, 0.055], ["Ga", 0.8336, 0.0007, 0.0556], ["Ga", 0.6674, 0.1659, 0.055], ["Ga", 0.8335, 0.5005, 0.0547], ["Ga", 0.999, 0.8321, 0.0547], ["Ga", 0.0001, 0.3339, 0.0544], ["N", 0.0, 0.5, 0.0686], ["N", 0.1667, 0.8333, 0.0686], ["N", 0.0, 0.0, 0.0686], ["N", 0.1667, 0.3333, 0.0686], ["N", 0.3333, 0.6667, 0.0686], ["N", 0.3333, 0.1667, 0.0686], ["N", 0.5, 0.5, 0.0686], ["N", 0.6667, 0.8333, 0.0686], ["N", 0.5, 0.0, 0.0686], ["N", 0.6667, 0.3333, 0.0686], ["N", 0.8333, 0.6667, 0.0686], ["N", 0.8333, 0.1667, 0.0686], ["Ga", 0.0, 0.5, 0.1101], ["Ga", 0.1667, 0.8333, 0.1101], ["Ga", 0.0, 0.0, 0.1101], ["Ga", 0.1667, 0.3333, 0.1101], ["Ga", 0.3333, 0.6667, 0.1101], ["Ga", 0.3333, 0.1667, 0.1101], ["Ga", 0.5, 0.5, 0.1101], ["Ga", 0.6667, 0.8333, 0.1101], ["Ga", 0.5, 0.0, 0.1101], ["Ga", 0.6667, 0.3333, 0.1101], ["Ga", 0.8333, 0.6667, 0.1101], ["Ga", 0.8333, 0.1667, 0.1101], ["N", 0.1667, 0.6667, 0.1236], ["N", 0.3333, 1.0, 0.1236], ["N", 0.1667, 0.1667, 0.1236], ["N", 0.3333, 0.5, 0.1236], ["N", 0.5, 0.8333, 0.1236], ["N", 0.5, 0.3333, 0.1236], ["N", 0.6667, 0.6667, 0.1236], ["N", 0.8333, 1.0, 0.1236], ["N", 0.6667, 0.1667, 0.1236], ["N", 0.8333, 0.5, 0.1236], ["N", 0.0, 0.8333, 0.1236], ["N", 1.0, 0.3333, 0.1236], ["Ga", 0.1667, 0.6667, 0.1651], ["Ga", 0.3333, 1.0, 0.1651], ["Ga", 0.1667, 0.1667, 0.1651], ["Ga", 0.3333, 0.5, 0.1651], ["Ga", 0.5, 0.8333, 0.1651], ["Ga", 0.5, 0.3333, 0.1651], ["Ga", 0.6667, 0.6667, 0.1651], ["Ga", 0.8333, 1.0, 0.1651], ["Ga", 0.6667, 0.1667, 0.1651], ["Ga", 0.8333, 0.5, 0.1651], ["Ga", 0.0, 0.8333, 0.1651], ["Ga", 1.0, 0.3333, 0.1651], ["N", 0.0, 0.5, 0.1787], ["N", 0.1667, 0.8333, 0.1787], ["N", 0.0, 0.0, 0.1787], ["N", 0.1667, 0.3333, 0.1787], ["N", 0.3333, 0.6667, 0.1787], ["N", 0.3333, 0.1667, 0.1787], ["N", 0.5, 0.5, 0.1787], ["N", 0.6667, 0.8333, 0.1787], ["N", 0.5, 0.0, 0.1787], ["N", 0.6667, 0.3333, 0.1787], ["N", 0.8333, 0.6667, 0.1787], ["N", 0.8333, 0.1667, 0.1787], ["Ga", 0.0, 0.5, 0.2201], ["Ga", 0.1667, 0.8333, 0.2201], ["Ga", 0.0, 0.0, 0.2201], ["Ga", 0.1667, 0.3333, 0.2201], ["Ga", 0.3333, 0.6667, 0.2201], ["Ga", 0.3333, 0.1667, 0.2201], ["Ga", 0.5, 0.5, 0.2201], ["Ga", 0.6667, 0.8333, 0.2201], ["Ga", 0.5, 0.0, 0.2201], ["Ga", 0.6667, 0.3333, 0.2201], ["Ga", 0.8333, 0.6667, 0.2201], ["Ga", 0.8333, 0.1667, 0.2201], ["N", 0.1667, 0.6667, 0.2337], ["N", 0.3333, 1.0, 0.2337], ["N", 0.1667, 0.1667, 0.2337], ["N", 0.3333, 0.5, 0.2337], ["N", 0.5, 0.8333, 0.2337], ["N", 0.5, 0.3333, 0.2337], ["N", 0.6667, 0.6667, 0.2337], ["N", 0.8333, 1.0, 0.2337], ["N", 0.6667, 0.1667, 0.2337], ["N", 0.8333, 0.5, 0.2337], ["N", 0.0, 0.8333, 0.2337], ["N", 1.0, 0.3333, 0.2337], ["H", 0.3333, 1.0, 0.2553], ["H", 0.1667, 0.1667, 0.2553], ["H", 0.3333, 0.5, 0.2553], ["H", 0.5, 0.8333, 0.2553], ["H", 0.6667, 0.6667, 0.2553], ["H", 0.6667, 0.1667, 0.2553], ["H", 0.8333, 0.5, 0.2553], ["H", 0.0, 0.8333, 0.2553], ["H", 1.0, 0.3333, 0.2553], ["O", 0.9561, 0.709, 0.8788], ["O", 0.5122, 0.408, 0.693], ["O", 0.8328, 0.2012, 0.6344], ["Tb", 0.3326, 0.3607, 0.9343], ["O", 0.7132, 0.1828, 0.7368], ["O", 0.5993, 0.764, 0.859], ["O", 0.1523, 0.8364, 0.9597], ["Tb", 0.6345, 0.84, 0.659], ["N", 0.958, 0.1392, 0.7528], ["O", 0.9552, 0.6909, 0.8075], ["N", 0.7059, 0.8397, 0.9622], ["O", 0.8501, 0.6397, 0.6337], ["Tb", 0.3411, 0.6814, 0.7531], ["O", 0.7448, 0.8745, 0.8001], ["O", 0.9936, 0.521, 0.9602], ["O", 0.0904, 0.0756, 0.8004], ["O", 0.4823, 0.5193, 0.6342], ["N", 0.1237, 0.5737, 0.6376], ["O", 0.9702, 0.8535, 0.7532], ["Tb", 0.4386, 0.3968, 0.7651], ["O", 0.843, 0.1481, 0.9575], ["Tb", 0.8434, 0.8389, 0.8747], ["Tb", 0.3848, 0.0539, 0.871], ["O", 0.7305, 0.7231, 0.6781], ["O", 0.2524, 0.191, 0.9008], ["Tb", 0.6126, 0.2943, 0.8112], ["Tb", 0.6492, 0.1661, 0.6618], ["O", 0.9769, 0.3026, 0.8085], ["O", 0.4442, 0.7806, 0.904], ["Ta", 0.9216, 0.6119, 0.8431], ["Tb", 0.0557, 0.7124, 0.7401], ["O", 0.9833, 0.0417, 0.8569], ["Tb", 0.1685, 0.5111, 0.8124], ["O", 0.3703, 0.6685, 0.9605], ["Tb", 0.0484, 0.4063, 0.9302], ["O", 0.606, 0.2951, 0.6317], ["Tb", 0.9696, 0.8183, 0.6597], ["O", 0.9349, 0.4909, 0.7264], ["Tb", 0.2854, 0.5058, 0.6554], ["O", 0.2777, 0.8416, 0.7435], ["O", 0.1434, 0.6261, 0.9124], ["Tb", 0.6647, 0.1538, 0.9374], ["Tb", 0.7532, 0.6759, 0.7904], ["O", 0.7589, 0.4001, 0.7772], ["Tb", 0.1411, 0.3101, 0.7224], ["O", 0.5533, 0.5244, 0.9041], ["Tb", 0.1468, 0.2617, 0.8721], ["O", 0.4959, 0.9878, 0.9612], ["O", 0.5157, 0.5041, 0.961], ["Tb", 0.9802, 0.5064, 0.6779], ["O", 0.6364, 0.2977, 0.9633], ["O", 0.2617, 0.9288, 0.9062], ["O", 0.2305, 0.1749, 0.7454], ["Ta", 0.0605, 0.0469, 0.7624], ["O", 0.9651, 0.9854, 0.6353], ["O", 0.4416, 0.7121, 0.6838], ["O", 0.7982, 0.4146, 0.8414], ["Tb", 0.3239, 0.8172, 0.9378], ["Tb", 0.7909, 0.2636, 0.8725], ["Tb", 0.3537, 0.1913, 0.7022], ["O", 0.0825, 0.383, 0.6854], ["O", 0.1676, 0.8751, 0.6353], ["Tb", 0.5426, 0.6904, 0.9326], ["O", 0.7542, 0.6429, 0.8435], ["O", 0.7597, 0.0369, 0.6837], ["O", 0.4202, 0.8808, 0.8537], ["O", 0.5256, 0.0743, 0.7959], ["Tb", 0.5215, 0.4944, 0.8534], ["O", 0.974, 0.277, 0.8897], ["Tb", 0.9953, 0.6886, 0.9274], ["O", 0.5087, 0.9685, 0.637], ["Tb", 0.7, 0.402, 0.7283], ["O", 0.7907, 0.3697, 0.9127], ["O", 0.9383, 0.8822, 0.9186], ["O", 0.7509, 0.3876, 0.6812], ["Tb", 0.9039, 0.0789, 0.8175], ["Ta", 0.8456, 0.9743, 0.9409], ["Tb", 0.3041, 0.84, 0.6633], ["O", 0.2453, 0.4508, 0.9045], ["O", 0.5797, 0.0915, 0.8926], ["Tb", 0.4791, 0.0421, 0.7497], ["O", 0.4375, 0.0577, 0.69], ["Tb", 0.6717, 0.4631, 0.9351], ["O", 0.7109, 0.0531, 0.8464], ["Tb", 0.2681, 0.6278, 0.8766], ["O", 0.3266, 0.1854, 0.9603], ["N", 0.6482, 0.5668, 0.7485], ["Tb", 0.647, 0.4876, 0.6539], ["Tb", 0.1706, 0.0243, 0.9331], ["O", 0.1489, 0.1678, 0.6906], ["O", 0.0146, 0.0325, 0.9636], ["O", 0.8214, 0.64, 0.9582], ["Tb", 0.7498, 0.0149, 0.73], ["O", 0.0763, 0.7372, 0.6917], ["N", 0.2756, 0.6714, 0.6313], ["Tb", 0.5486, 0.8868, 0.8077], ["O", 0.2888, 0.4598, 0.8469], ["O", 0.1628, 0.3448, 0.9603], ["Ta", 0.5926, 0.9147, 0.8761], ["O", 0.1657, 0.3105, 0.6316], ["Tb", 0.9104, 0.3468, 0.765], ["Tb", 0.5501, 0.6053, 0.7107], ["O", 0.4857, 0.2448, 0.7433], ["O", 0.0929, 0.5954, 0.846], ["O", 0.5551, 0.8848, 0.7546], ["N", 0.7341, 0.9468, 0.9056], ["O", 0.4904, 0.2706, 0.8529], ["N", 0.3434, 0.4885, 0.7364], ["Tb", 0.9925, 0.1717, 0.6584], ["O", 0.1179, 0.5506, 0.7687], ["O", 0.38, 0.6795, 0.7982], ["O", 0.5489, 0.4611, 0.8067]]}, "definitions": "The barrier for holes is the channel's valence edge less the insulator's, and that for electrons is the insulator's conduction edge less the channel's. By our own rule, the glass's valence edge passes over one filled level for every 20 anions, which in oxides usually puts it 0.2 to 0.7 eV under the highest, and with nitrogen can put it further. Its conduction edge passes over up to as many empty levels that are spread over fewer than ten atoms.", "run_times": ["r²SCAN and HSE06 on the channel's crystal in our DFT code (4 atoms): 11 s on 16 vCPUs (Intel Xeon).", "melt, quench and vibrations of the glass with PET-MAD, 6 runs (101 atoms): 936 to 1,481 s each on 4 vCPUs (AMD EPYC, Intel Xeon).", "r²SCAN relaxation of the glass in our DFT code, 6 runs (101 atoms): 205 to 539 s each on 16 vCPUs (AMD EPYC, Intel Xeon).", "levels of the glass in our DFT code, once with HSE06 and twice with dielectric-dependent PBE0, 6 runs (101 atoms): 246 to 624 s each on 16 vCPUs (AMD EPYC, Intel Xeon).", "melt and quench of the insulator on the channel with PET-MAD, 10 runs (280 atoms): 684 to 1,571 s each on 16 vCPUs (AMD EPYC, Intel Xeon).", "r²SCAN relaxation of the stack in our DFT code, 10 runs (370 atoms): 398 to 1,507 s each on 16 vCPUs (AMD EPYC, Intel Xeon)."]}